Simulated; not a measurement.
{"formula": "Bi3AsTe3S3", "space_group": "R3m", "property": "electric field gradients and quadrupole couplings", "method": {"name": "r²SCAN+rVV10", "program": "dft", "known_error": "In our tests on 74 crystals, 83 quadrupole couplings of various elements lay typically 10% from the measured ones, and within 25% four times in five, though small ones can be far off."}, "notes": ["The gradients are for atoms at rest. Vzz is the tensor's principal value of largest size. A coupling is the size of eQVzz/h, for the isotope's tabulated quadrupole moment Q (Stone, IAEA, INDC(NDS)-0833, 2021, and for Bi arXiv:2503.19488). A site's number counts its element's sites in the structure's order. The gradients are calculated with harder PAW data than usual, which can change the gradients at elements other than Bi by about a tenth.", "Spin–orbit coupling is left out, which can move the gradients at and beside Bi and Te. In our tests it moved some heavy elements' by next to nothing, and Bi's in Bi₂Se₃ by over half.", "The remaining notes are on the crystal's structure and ground state.", "Without spin–orbit coupling, the gap in r²SCAN+rVV10 of a compound of Pb, Bi or Po can be far wider than the real one, as it is in PbTe and Bi₂Te₃.", "With spin–orbit coupling a gap in r²SCAN+rVV10 is usually too narrow, so it needn't be nearer the real one than the gap without."], "structure": {"cell": {"a": 4.109, "c": 58.888}, "sites": [["Bi", "3a", 0, 0, 0], ["Bi", "3a", 0, 0, 0.1049], ["Bi", "3a", 0, 0, 0.4996], ["As", "3a", 0, 0, 0.6104], ["Te", "3a", 0, 0, 0.1977], ["Te", "3a", 0, 0, 0.4072], ["Te", "3a", 0, 0, 0.9176], ["S", "3a", 0, 0, 0.3034], ["S", "3a", 0, 0, 0.6905], ["S", "3a", 0, 0, 0.8029]], "relaxed_in": "r²SCAN+rVV10", "starting_structure": "a calculated one, made by putting other elements into a structure from the Materials Project or the Crystallography Open Database and relaxing it with the learned potential PET-OMat"}, "values": {"sites": {"Bi1": {"Vzz_1e21_V_per_m2": 2.48, "asymmetry": 0.0, "Vzz_axis": "along c", "isotope": "209Bi", "quadrupole_coupling_size_MHz": 25.3, "highest_NQR_line_MHz": 4.22}, "Bi2": {"Vzz_1e21_V_per_m2": 2.88, "asymmetry": 0.0, "Vzz_axis": "along c", "isotope": "209Bi", "quadrupole_coupling_size_MHz": 29.4, "highest_NQR_line_MHz": 4.9}, "Bi3": {"Vzz_1e21_V_per_m2": 4.27, "asymmetry": 0.0, "Vzz_axis": "along c", "isotope": "209Bi", "quadrupole_coupling_size_MHz": 43.5, "highest_NQR_line_MHz": 7.25}, "As": {"Vzz_1e21_V_per_m2": -2.47, "asymmetry": 0.0, "isotope": "75As", "quadrupole_coupling_size_MHz": 18.6, "highest_NQR_line_MHz": 9.29}, "Te1": {"Vzz_1e21_V_per_m2": 7.68, "asymmetry": 0.0}, "Te2": {"Vzz_1e21_V_per_m2": 4.69, "asymmetry": 0.0}, "Te3": {"Vzz_1e21_V_per_m2": -15.0, "asymmetry": 0.0}, "S1": {"Vzz_1e21_V_per_m2": -0.027, "asymmetry": 0.0, "isotope": "33S", "quadrupole_coupling_size_MHz": 0.045, "highest_NQR_line_MHz": 0.023}, "S2": {"Vzz_1e21_V_per_m2": -4.0, "asymmetry": 0.0, "isotope": "33S", "quadrupole_coupling_size_MHz": 6.72, "highest_NQR_line_MHz": 3.36}, "S3": {"Vzz_1e21_V_per_m2": 1.87, "asymmetry": 0.0, "isotope": "33S", "quadrupole_coupling_size_MHz": 3.14, "highest_NQR_line_MHz": 1.57}}}, "ground_state": {"method": "r²SCAN+rVV10", "program": "dft", "energy_above_hull_meV_per_atom": 39, "magnetic_order": "none"}, "notes_on_the_results": {"notes": ["By Löwdin's projections, Bi1's p orbital along the axis of Vzz holds 0.72 electrons, and the two across it 0.73 each on average; Bi2's p orbital along the axis of Vzz holds 0.83 electrons, and the two across it 0.84 each on average; Bi3's p orbital along the axis of Vzz holds 0.81 electrons, and the two across it 0.83 each on average. These counts move charge from anions to cations, so they compare only between sites with like neighbours, and to about 0.03 electron. In our tests an imbalance of under 0.2 electron followed the gradient poorly."]}, "run_times": {"this_property": ["r²SCAN+rVV10 single point with electric field gradients (10 atoms, 169 k-points, 800 eV cutoff): 1.7 min on 4 vCPUs (AMD EPYC).", "r²SCAN+rVV10 single point (10 atoms, 169 k-points): 47 s on 4 vCPUs (AMD EPYC).", "Together these used 9.8 vCPU-minutes."]}}